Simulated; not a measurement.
{"material": "amorphous Al₀.₇La₀.₃O₁.₅ on InGaAs₂", "family": "amorphous insulators on silicon, germanium and other cubic channels", "design": {"channel": "InGaAs2", "host": "Al", "guest": "La", "share": 0.3, "nitrogen": 0}, "what": "one cell of amorphous Al₀.₇La₀.₃O₁.₅", "formula": "Al31La13O66", "method": "Quenched from the melt with the learned potential PET-MAD, which also gave the vibrations, and relaxed with its cell in r²SCAN (our DFT code). The gap with vibrations is from one snapshot, so its difference from the gap at rest is noisy. A gap is at Γ. It passes over one filled level for every 20 anions, and up to as many empty ones that are spread over fewer than ten atoms. Our DFT code is version 0.2.0, and VASP is version 6.6.1, in our patched build r10. PET-MAD gives forces in two ways, as the gradient of its energy and by a quicker direct prediction, which needn't agree with it. This cell was quenched with the gradient, and the glasses in the method's own check against measurements with the direct forces. The optical permittivity is from r²SCAN in VASP.", "check_against_measurements": {"summary": "This method failed its check, against internal photoemission from one group on 12 channels and photoemission from seven groups on silicon. Between channels, a change in the insulator's conduction edge over the channel's valence edge was 0.68 eV off (root mean square), where 0.5 was allowed and predicting no change gives 0.70. A change of insulator was 0.69 eV off for electrons, against 0.64, and 0.87 for holes, against 0.92. Without silica, both were about twice as far off as predicting no change. Against internal photoemission, the conduction edges of insulators other than silica lay 0.5 eV too low on silicon, on average, and 0.5 eV too high on germanium. Barriers for holes were 0.7 eV too high on average, and Al₂O₃'s and HfO₂'s on silicon 0.9 to 2.3 eV too high. Nine of the alloy channels weren't compared, SiGe among them. The channel's gap, which the barrier for electrons subtracts, is unchecked, as are the density, the permittivity and the bonds.", "properties": {}}, "caveats": ["By our own rule, a cell is partly crystallised if its cations' strongest Bragg peak is over half a perfect crystal's. Glassy ones have 0.15 to 0.4 of it, and some lie between.", "The hybrid's gaps of these glasses can miss those of real films by about 2 eV either way. Silica's is 9.9 eV against a measured 8.9 (Afanas'ev and Stesmans, 2000)."], "quench_ps": 13.8, "partly_crystallised": false, "density_g_cm3": 3.998, "optical_permittivity_zz": 2.99, "gap_ev": {"r2scan": 4.226, "hse06": 5.272, "dielectric_dependent_pbe0": 6.79, "dielectric_dependent_pbe0_with_vibrations": 6.673}, "cations": {"Al": {"anions_around": 4.032, "median_bond_angstrom": 1.761}, "La": {"anions_around": 6.923, "median_bond_angstrom": 2.527}}, "largest_force_left_ev_angstrom": 0.04, "structure_from_learned_potential": {"lattice_angstrom": [[11.529, 0.0, 0.0], [0.0, 11.529, 0.0], [0.0, 0.0, 11.529]], "sites_fractional": [["La", 0.0228, 0.9349, 0.004], ["O", 0.731, 0.1072, 0.9384], ["O", 0.9188, 0.4793, 0.3612], ["Al", 0.6574, 0.8059, 0.8093], ["Al", 0.9211, 0.7644, 0.7271], ["La", 0.4066, 0.9046, 0.8891], ["O", 0.9347, 0.617, 0.6931], ["Al", 0.1379, 0.7254, 0.1524], ["Al", 0.0029, 0.8573, 0.3496], ["O", 0.9064, 0.2606, 0.77], ["Al", 0.7433, 0.4966, 0.0627], ["O", 0.1146, 0.9135, 0.4321], ["La", 0.8784, 0.2485, 0.9907], ["Al", 0.708, 0.9755, 0.0145], ["Al", 0.2883, 0.2909, 0.7864], ["Al", 0.3398, 0.5727, 0.7681], ["O", 0.6164, 0.2483, 0.3322], ["La", 0.8159, 0.9813, 0.5768], ["Al", 0.4295, 0.8992, 0.4591], ["O", 0.5276, 0.7844, 0.4973], ["O", 0.2137, 0.4116, 0.1135], ["O", 0.6123, 0.8992, 0.9226], ["O", 0.4566, 0.5415, 0.8611], ["Al", 0.1731, 0.0479, 0.3972], ["O", 0.0704, 0.591, 0.1818], ["O", 0.2728, 0.7197, 0.2238], ["Al", 0.0233, 0.5893, 0.3311], ["O", 0.4254, 0.7077, 0.0125], ["O", 0.3757, 0.2148, 0.6832], ["O", 0.549, 0.2898, 0.0627], ["O", 0.667, 0.9777, 0.1604], ["O", 0.8567, 0.2252, 0.2999], ["O", 0.3742, 0.1388, 0.1061], ["La", 0.1728, 0.2226, 0.0794], ["La", 0.1665, 0.8254, 0.6194], ["Al", 0.9562, 0.1077, 0.2805], ["O", 0.6614, 0.0471, 0.6869], ["O", 0.0084, 0.0948, 0.8985], ["O", 0.6689, 0.6722, 0.8806], ["O", 0.4658, 0.3742, 0.4927], ["Al", 0.0228, 0.157, 0.7646], ["O", 0.7436, 0.383, 0.1737], ["O", 0.2627, 0.4396, 0.7448], ["O", 0.6258, 0.5716, 0.4018], ["La", 0.4003, 0.4581, 0.07], ["Al", 0.6377, 0.122, 0.8168], ["O", 0.8241, 0.6022, 0.126], ["O", 0.7972, 0.4309, 0.9348], ["La", 0.809, 0.585, 0.5237], ["O", 0.6574, 0.2645, 0.7468], ["Al", 0.8778, 0.3774, 0.2557], ["O", 0.343, 0.2885, 0.9301], ["O", 0.2503, 0.0541, 0.2732], ["Al", 0.5029, 0.4787, 0.385], ["O", 0.0399, 0.8327, 0.2], ["O", 0.5147, 0.7942, 0.7452], ["Al", 0.3099, 0.0808, 0.6423], ["O", 0.8367, 0.8927, 0.0225], ["O", 0.1697, 0.7763, 0.0144], ["O", 0.0035, 0.1102, 0.1372], ["O", 0.6923, 0.8188, 0.3461], ["O", 0.2687, 0.9655, 0.7328], ["O", 0.5964, 0.5299, 0.042], ["Al", 0.4017, 0.7682, 0.1495], ["O", 0.2122, 0.1173, 0.5298], ["O", 0.3774, 0.5651, 0.3924], ["O", 0.3826, 0.9102, 0.103], ["O", 0.6464, 0.6186, 0.6404], ["O", 0.2398, 0.6856, 0.7909], ["Al", 0.5422, 0.6377, 0.9518], ["Al", 0.5835, 0.7142, 0.3691], ["Al", 0.5167, 0.6968, 0.6253], ["Al", 0.2828, 0.6795, 0.3731], ["O", 0.0302, 0.7964, 0.8293], ["O", 0.0951, 0.3481, 0.5604], ["Al", 0.7395, 0.1858, 0.387], ["La", 0.276, 0.4438, 0.5284], ["O", 0.1518, 0.608, 0.4176], ["Al", 0.7931, 0.2798, 0.6679], ["O", 0.1587, 0.2199, 0.7584], ["Al", 0.1281, 0.6964, 0.8932], ["O", 0.6857, 0.0459, 0.4148], ["O", 0.7851, 0.8327, 0.7339], ["O", 0.8045, 0.4285, 0.6472], ["Al", 0.6018, 0.3245, 0.2022], ["La", 0.8125, 0.7747, 0.1857], ["O", 0.4951, 0.4244, 0.2436], ["Al", 0.0735, 0.468, 0.0664], ["O", 0.9042, 0.9737, 0.3342], ["O", 0.3932, 0.6055, 0.6301], ["La", 0.5424, 0.1925, 0.5549], ["O", 0.3087, 0.8056, 0.4577], ["O", 0.475, 0.9661, 0.3219], ["O", 0.9897, 0.1088, 0.6224], ["O", 0.0597, 0.154, 0.3843], ["Al", 0.4534, 0.1972, 0.9916], ["O", 0.9797, 0.3705, 0.1468], ["O", 0.9402, 0.7165, 0.3688], ["O", 0.5058, 0.725, 0.2439], ["Al", 0.3783, 0.0215, 0.2046], ["Al", 0.0781, 0.201, 0.534], ["Al", 0.6319, 0.9559, 0.3039], ["O", 0.078, 0.5629, 0.9402], ["O", 0.7683, 0.2149, 0.5336], ["O", 0.498, 0.103, 0.8823], ["La", 0.6617, 0.4797, 0.7886], ["O", 0.9696, 0.8405, 0.6027], ["O", 0.4205, 0.0194, 0.5513], ["O", 0.0594, 0.3425, 0.9497], ["La", 0.0228, 0.4412, 0.7686]]}, "structure_after_r2scan": {"lattice_angstrom": [[11.67, -0.049, -0.252], [-0.049, 11.641, 0.07], [-0.252, 0.07, 11.313]], "sites_fractional": [["La", 0.0216, 0.9313, 0.0048], ["O", 0.7365, 0.1085, 0.9398], ["O", 0.9211, 0.4794, 0.37], ["Al", 0.6602, 0.8018, 0.8087], ["Al", 0.9219, 0.7623, 0.7216], ["La", 0.4171, 0.9061, 0.8857], ["O", 0.9412, 0.6176, 0.6875], ["Al", 0.1352, 0.7232, 0.1573], ["Al", 0.9995, 0.8553, 0.3521], ["O", 0.9061, 0.2551, 0.7741], ["Al", 0.7377, 0.4983, 0.0711], ["O", 0.1164, 0.9116, 0.43], ["La", 0.8755, 0.2541, 0.9964], ["Al", 0.7123, 0.9771, 0.0141], ["Al", 0.2888, 0.2943, 0.7786], ["Al", 0.3363, 0.5756, 0.7643], ["O", 0.615, 0.2464, 0.3365], ["La", 0.8155, 0.9841, 0.5811], ["Al", 0.432, 0.9005, 0.4589], ["O", 0.528, 0.7842, 0.4933], ["O", 0.2122, 0.4027, 0.1168], ["O", 0.6199, 0.9016, 0.916], ["O", 0.4527, 0.541, 0.8621], ["Al", 0.1738, 0.0448, 0.393], ["O", 0.0741, 0.5872, 0.1879], ["O", 0.2732, 0.7236, 0.2266], ["Al", 0.0231, 0.5893, 0.3366], ["O", 0.4238, 0.7129, 0.0055], ["O", 0.3721, 0.2154, 0.6802], ["O", 0.5469, 0.2906, 0.065], ["O", 0.6675, 0.977, 0.1583], ["O", 0.8557, 0.2228, 0.3011], ["O", 0.3731, 0.1364, 0.101], ["La", 0.1716, 0.2139, 0.071], ["La", 0.1646, 0.8256, 0.6196], ["Al", 0.952, 0.1056, 0.2784], ["O", 0.6637, 0.0488, 0.6879], ["O", 0.0393, 0.097, 0.9053], ["O", 0.6641, 0.6711, 0.8878], ["O", 0.4693, 0.3787, 0.4959], ["Al", 0.0272, 0.1613, 0.7681], ["O", 0.7404, 0.3868, 0.1858], ["O", 0.2631, 0.4422, 0.7378], ["O", 0.6243, 0.5744, 0.3981], ["La", 0.3948, 0.4523, 0.0673], ["Al", 0.6385, 0.1233, 0.8169], ["O", 0.8252, 0.6017, 0.1309], ["O", 0.7834, 0.4296, 0.943], ["La", 0.806, 0.5836, 0.5226], ["O", 0.6567, 0.265, 0.7454], ["Al", 0.8788, 0.3772, 0.2636], ["O", 0.3438, 0.2888, 0.9263], ["O", 0.2519, 0.0532, 0.2703], ["Al", 0.5013, 0.483, 0.3859], ["O", 0.0373, 0.8275, 0.2016], ["O", 0.5173, 0.7933, 0.7413], ["Al", 0.3193, 0.0774, 0.6382], ["O", 0.8372, 0.8938, 0.0231], ["O", 0.1661, 0.7735, 0.0178], ["O", 0.9973, 0.1128, 0.1343], ["O", 0.6943, 0.818, 0.3496], ["O", 0.2775, 0.9645, 0.7311], ["O", 0.5917, 0.5318, 0.053], ["Al", 0.3951, 0.7693, 0.1443], ["O", 0.2135, 0.1109, 0.5296], ["O", 0.3787, 0.5689, 0.3886], ["O", 0.3752, 0.9108, 0.098], ["O", 0.6419, 0.6166, 0.6397], ["O", 0.2329, 0.6812, 0.7886], ["Al", 0.5385, 0.6369, 0.956], ["Al", 0.5832, 0.7166, 0.366], ["Al", 0.5143, 0.6959, 0.6225], ["Al", 0.2849, 0.6833, 0.3791], ["O", 0.0299, 0.7961, 0.8286], ["O", 0.1035, 0.3435, 0.5428], ["Al", 0.7406, 0.1842, 0.3874], ["La", 0.2738, 0.4422, 0.5193], ["O", 0.1554, 0.6129, 0.424], ["Al", 0.791, 0.2822, 0.672], ["O", 0.1513, 0.241, 0.7586], ["Al", 0.1269, 0.6946, 0.8934], ["O", 0.6908, 0.0443, 0.413], ["O", 0.7854, 0.824, 0.7315], ["O", 0.8026, 0.4298, 0.6532], ["Al", 0.6001, 0.3278, 0.2068], ["La", 0.8077, 0.7729, 0.1854], ["O", 0.4917, 0.421, 0.2461], ["Al", 0.0733, 0.4647, 0.0724], ["O", 0.9037, 0.9706, 0.3298], ["O", 0.3885, 0.611, 0.6272], ["La", 0.5435, 0.1968, 0.5487], ["O", 0.3109, 0.8097, 0.4622], ["O", 0.4779, 0.9655, 0.3198], ["O", 0.9952, 0.1095, 0.6241], ["O", 0.0614, 0.1483, 0.3802], ["Al", 0.4536, 0.1972, 0.9903], ["O", 0.9744, 0.3748, 0.1526], ["O", 0.9405, 0.7138, 0.3709], ["O", 0.5076, 0.7307, 0.2357], ["Al", 0.3763, 0.0198, 0.2017], ["Al", 0.0834, 0.1962, 0.5318], ["Al", 0.6332, 0.953, 0.3027], ["O", 0.0808, 0.5602, 0.9418], ["O", 0.7688, 0.2161, 0.5362], ["O", 0.5025, 0.1061, 0.8825], ["La", 0.6537, 0.4786, 0.7888], ["O", 0.9652, 0.8425, 0.5969], ["O", 0.4265, 0.0222, 0.5483], ["O", 0.0508, 0.3452, 0.9541], ["La", 0.0285, 0.4392, 0.7677]]}, "run_times": ["r²SCAN and HSE06 on the channel's crystal in our DFT code (8 atoms): 279 s on 16 vCPUs (AMD EPYC).", "melt and quench of the insulator on the channel with PET-MAD, 10 runs (250 atoms): 653 to 1,737 s each on 16 vCPUs (AMD EPYC, Intel Xeon).", "r²SCAN relaxation of the stack in our DFT code, 10 runs (250 atoms): 226 to 835 s each on 16 vCPUs (AMD EPYC, Intel Xeon).", "melt, quench and vibrations of the glass with PET-MAD, on its energy's gradient, 6 runs (110 atoms): 4,251 to 4,314 s each on 4 vCPUs (AMD EPYC).", "r²SCAN relaxation of the glass in our DFT code, 6 runs (110 atoms): 75 to 379 s each on 16 vCPUs (AMD EPYC, Intel Xeon).", "levels of the glass in our DFT code, once with HSE06 and twice with dielectric-dependent PBE0, 6 runs (110 atoms): 180 to 323 s each on 16 vCPUs (AMD EPYC)."]}